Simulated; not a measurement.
{"material": "VNi₃ on β-Ga₂O₃(100)", "family": "contacts to zinc oxide and gallium oxide", "design": {"semiconductor": "beta-Ga2O3", "face": "(100)", "contact": "VNi3"}, "name": "VNi₃ on β-Ga₂O₃(100)", "semiconductor": "beta-Ga2O3", "semiconductor_face": "(100)", "contact": "VNi3", "contact_structure": "relaxed from COD 1537762", "contact_space_group": "I4/mmm", "spin": "none, so any magnetic order is left out", "terminating_element": null, "segregated_element": null, "method": "Periodic cells of alternating semiconductor and contact, each with two interfaces and its own orientation of the contact, which takes the strain. The learned potential PET-MAD chose each cell's endings and arrangement. The DFT code then relaxed all but the semiconductor's middle in r²SCAN (PAW, 480 eV). A barrier joins r²SCAN's Fermi level to the bulk's HSE06 band edges through the electrostatic potential in that middle. It and the interface energy are means of the cell's two interfaces. The interface energy is against the bulk semiconductor and the strained contact, whose strain energy is the learned potential's, at the chemical potentials given, which are in the middle of any range that is left free, and against the pure element for any added atoms. That with no reservoir has each cell at the potentials that favour it least, of those that the two crystals allow. A relaxation has settled once its forces are under 0.12 eV/Å and the next step promises under 0.03 eV, or once they are under 0.35 eV/Å and two steps have gained under 0.03 eV.", "check_against_measurements": {"summary": "This method failed its comparison with measurements on such contacts. Against published electron barriers of 28 contacts on ZnO and β-Ga₂O₃, it was 0.57 eV off (root mean square), and 0.28 eV too low on average. The difference between two contacts was 0.75 eV off, which is worse than the 0.25 eV of predicting none, as it makes barriers vary with the metal far more than measured ones do. Compounds and interface energies are unchecked. That comparison came before the search was made to favour stoichiometric faces, and a rerun of most of its cases was still worse than predicting none. The calculated gaps of ZnO and β-Ga₂O₃ are only 2.50 and 4.19 eV, against a measured 3.35 (as quoted in Allen's thesis, University of Canterbury, 2008) and 4.88 (as quoted by Mock et al., Physical Review B 96, 245205, 2017), so hole barriers are probably too low. So these values are this method's, and aren't known to be a real contact's.", "properties": {}}, "notes": ["every interface is clean and at 0 K; the search lets the outer 3 to 4 Å of each crystal mix, which for a reactive metal can take up most or all of the contact, as that may be only 11 Å thick", "the search is short and can miss the lowest arrangement, and the barriers have no image lowering or band bending", "the k-mesh is shifted to leave out the zone's centre, so states at a band's very edge aren't sampled; a negative barrier means that the Fermi level lies in the band, and its size is rough", "in choosing the cells, any more or less O than a stoichiometric face has was priced at whichever end of the semiconductor's range of chemical potentials favours it least"], "caution": "Some of these results are doubtful; see the notes after them.", "electron_barrier_eV": 0.31, "hole_barrier_eV": 3.87, "hse06_band_gap_eV": 4.19, "interface_energy_J_per_m2": 0.75, "interface_energy_with_no_reservoir_J_per_m2": 1.96, "values_are": "means over the cells", "cells_without_a_result": 0, "barrier_standard_error_eV": 0.59, "barrier_standard_error_is": "from the difference between a cell's two interfaces", "chemical_potentials_against_the_elements_eV": {"Ga": -2.61, "O": -1.74, "V": -0.45, "Ni": -0.15}, "cells": [{"contact_face": "(101)", "contact_strains_percent": [0.5, -5.0], "area_angstrom2": 52.9, "formula": "Ga54Ni47O84V22", "electron_barrier_eV": 0.31, "hole_barrier_eV": 3.87, "interface_energy_J_per_m2": 0.75, "rough_electron_barriers_at_the_semiconductors_upper_and_lower_faces_from_the_field_in_its_middle_eV": [-0.28, 0.9], "k_mesh": [4, 4, 1], "largest_force_eV_per_angstrom": 0.044, "relaxation_settled": true, "thickest_mixed_layer_angstrom": 2.0, "contact_atoms": 69, "contact_atoms_over_3.6_angstrom_from_the_semiconductors": 38, "structure_from_the_learned_potential": {"lattice_angstrom": [[3.038, 5.808, 0.0], [-6.077, 5.808, 0.0], [-1.827, 3.559, 42.29]], "species": ["V", "V", "V", "V", "Ni", "Ni", "Ni", "Ni", "Ni", "Ni", "Ni", "Ni", "Ni", "Ni", "Ga", "Ga", "V", "Ga", "V", "Ni", "V", "V", "V", "O", "O", "O", "O", "O", "O", "O", "O", "O", "O", "O", "O", "Ga", "Ga", "Ga", "Ga", "Ga", "Ga", "O", "O", "O", "O", "O", "O", "Ga", "Ga", "Ga", "Ga", "Ga", "Ga", "O", "O", "O", "O", "O", "O", "O", "O", "O", "O", "O", "O", "Ga", "Ga", "Ga", "Ga", "Ga", "Ga", "O", "O", "O", "O", "O", "O", "Ga", "Ga", "Ga", "Ga", "Ga", "Ga", "O", "O", "O", "O", "O", "O", "O", "O", "O", "O", "O", "O", "Ga", "Ga", "Ga", "Ga", "Ga", "Ga", "O", "O", "O", "O", "O", "O", "Ga", "Ga", "Ga", "Ga", "Ga", "Ga", "O", "O", "O", "O", "O", "O", "O", "O", "O", "O", "O", "O", "Ga", "Ga", "Ga", "Ga", "Ga", "Ga", "O", "O", "O", "O", "O", "O", "Ga", "Ga", "Ga", "Ga", "Ga", "Ga", "O", "O", "O", "O", "O", "O", "O", "Ga", "O", "O", "O", "O", "V", "Ga", "V", "O", "V", "V", "V", "Ga", "Ni", "Ni", "Ni", "Ni", "Ni", "Ni", "Ni", "Ni", "Ni", "Ni", "Ni", "Ni", "V", "V", "V", "V", "Ni", "Ni", "Ni", "Ni", "Ni", "Ni", "Ni", "Ni", "Ni", "Ni", "Ni", "Ni", "V", "V", "V", "V", "Ni", "Ni", "Ni", "Ni", "Ni", "Ni", "Ni", "Ni", "Ni", "Ni", "Ni", "Ni"], "cartesian_positions_angstrom": [[-0.917, 5.044, -18.009], [-3.923, 7.957, -17.908], [2.245, 6.434, -17.881], [-0.789, 9.339, -17.837], [-0.039, 2.829, -17.235], [0.075, 7.14, -17.223], [-3.009, 5.753, -17.192], [-3.003, 10.031, -17.183], [0.823, 4.869, -16.467], [-2.022, 7.876, -16.321], [-4.889, 6.936, -15.984], [-1.667, 4.125, -15.837], [-1.265, 1.629, -15.598], [-4.382, 4.512, -15.555], [2.57, 5.371, -14.972], [-0.237, 8.475, -14.772], [-0.246, 5.902, -14.776], [-2.897, 6.222, -14.734], [0.391, 3.118, -14.696], [-3.382, 8.792, -14.651], [1.377, 7.063, -13.065], [-1.476, 4.584, -13.056], [-1.884, 10.453, -12.987], [-0.277, 2.956, -13.017], [2.892, 5.865, -12.94], [-3.132, 5.443, -12.936], [-0.058, 5.841, -12.88], [-2.81, 8.966, -12.87], [-2.785, 2.903, -12.844], [-1.516, 10.112, -11.03], [-1.516, 1.567, -11.019], [-1.459, 4.26, -11.007], [-4.588, 7.424, -10.989], [1.518, 4.166, -10.912], [-1.54, 7.478, -10.911], [-3.099, 8.647, -10.848], [-0.042, 8.69, -10.84], [0.055, 2.909, -10.806], [-1.505, 5.871, -10.011], [1.53, 5.759, -10.011], [-4.55, 5.879, -9.998], [-3.028, 5.832, -8.995], [0.005, 0.047, -8.987], [0.012, 5.871, -8.988], [-3.03, 2.939, -8.926], [-3.043, 8.712, -8.9], [-0.021, 2.887, -8.889], [-1.521, 8.734, -7.866], [1.515, 2.927, -7.852], [-1.53, 2.929, -7.839], [-3.037, 5.744, -7.034], [-3.037, 11.547, -7.034], [-0.0, 5.747, -7.033], [1.516, 4.538, -6.989], [-4.553, 4.533, -6.989], [-1.519, 4.539, -6.978], [-1.513, 7.151, -6.894], [-4.557, 7.145, -6.889], [1.513, 7.15, -6.882], [-3.038, 5.963, -5.057], [0.001, 0.152, -5.059], [-0.001, 5.962, -5.055], [-3.038, 8.578, -4.931], [0.0, 2.77, -4.931], [0.0, 8.578, -4.931], [-1.519, 7.369, -4.864], [-4.557, 7.369, -4.864], [-1.519, 1.561, -4.864], [-3.038, 4.38, -4.054], [-3.038, 10.188, -4.054], [0.0, 4.38, -4.054], [-1.519, 4.423, -3.02], [-4.557, 4.423, -3.02], [1.519, 4.423, -3.02], [-1.519, 7.234, -2.931], [-4.557, 7.234, -2.931], [1.519, 7.234, -2.931], [0.0, 7.276, -1.897], [-3.038, 7.276, -1.897], [0.0, 1.469, -1.897], [-1.519, 4.288, -1.087], [-1.519, 10.096, -1.087], [1.519, 4.288, -1.087], [0.0, 3.079, -1.02], [-3.038, 3.079, -1.02], [-3.038, 8.886, -1.02], [0.0, 5.69, -0.913], [-3.038, 5.69, -0.913], [-3.038, 11.498, -0.913], [-1.519, 4.504, 0.913], [-4.557, 4.504, 0.913], [1.519, 4.504, 0.913], [-1.519, 7.116, 1.02], [-4.557, 7.116, 1.02], [1.519, 7.116, 1.02], [0.0, 5.907, 1.087], [-3.038, 5.907, 1.087], [0.0, 0.099, 1.087], [-1.519, 2.918, 1.897], [-1.519, 8.726, 1.897], [1.519, 2.918, 1.897], [0.0, 2.961, 2.931], [-3.038, 2.961, 2.931], [-3.038, 8.769, 2.931], [0.0, 5.772, 3.02], [-3.038, 5.772, 3.02], [-3.038, 11.58, 3.02], [1.519, 5.814, 4.054], [-1.519, 5.814, 4.054], [-4.557, 5.814, 4.054], [0.0, 2.826, 4.864], [0.0, 8.634, 4.864], [-3.038, 8.634, 4.864], [-4.557, 7.424, 4.931], [-1.519, 1.616, 4.931], [-1.519, 7.424, 4.931], [1.519, 4.237, 5.074], [-1.519, 4.239, 5.079], [-1.518, 10.042, 5.075], [-0.005, 3.054, 6.9], [-3.037, 8.85, 6.909], [-3.033, 3.039, 6.916], [-3.046, 5.663, 7.013], [-3.036, 11.453, 7.028], [0.004, 5.651, 7.052], [1.518, 4.443, 7.032], [-4.55, 4.439, 7.037], [-1.53, 4.458, 7.044], [-0.012, 1.467, 7.834], [-3.034, 7.27, 7.871], [0.02, 7.273, 7.894], [-4.582, 7.332, 8.922], [-1.52, 7.283, 8.934], [-1.482, 1.472, 8.957], [-1.507, 10.16, 9.006], [1.522, 4.298, 9.008], [-1.546, 4.316, 9.016], [-3.027, 10.265, 9.98], [-0.014, 4.352, 9.989], [-3.052, 4.268, 10.068], [-4.587, 7.348, 10.794], [-1.399, 7.1, 10.833], [1.469, 7.196, 10.897], [-3.086, 5.965, 10.939], [0.062, 5.89, 10.963], [-3.048, 8.655, 10.964], [-0.0, 8.482, 10.996], [0.038, 0.169, 11.079], [-0.08, 2.864, 11.16], [-4.471, 7.384, 12.791], [-2.594, 8.764, 12.783], [-1.731, 7.145, 12.839], [-4.485, 4.402, 12.864], [-1.724, 4.659, 12.953], [-1.286, 1.319, 12.954], [-3.249, 5.841, 13.006], [-0.567, 3.237, 13.079], [-5.713, 5.92, 13.319], [-3.896, 9.92, 13.552], [-1.467, 5.739, 14.524], [-4.577, 8.423, 14.57], [1.57, 7.082, 14.787], [-1.265, 9.89, 14.948], [2.498, 4.84, 15.435], [-3.565, 6.282, 15.454], [-0.489, 3.383, 15.488], [-0.498, 7.762, 15.588], [-2.726, 8.427, 16.222], [0.338, 5.591, 16.233], [0.384, 1.191, 16.242], [-2.521, 4.196, 16.384], [1.279, 3.419, 17.096], [-1.764, 6.352, 17.129], [-4.802, 4.888, 17.166], [-1.73, 1.99, 17.168], [2.166, 5.581, 17.848], [-0.842, 8.526, 17.906], [-3.872, 7.06, 17.915], [-0.814, 4.151, 17.947], [-2.961, 4.888, 18.737], [0.078, 6.341, 18.714], [0.082, 1.958, 18.713], [-2.969, 9.227, 18.704], [-5.117, 5.606, 19.524], [-2.057, 7.076, 19.52], [-2.059, 2.723, 19.54], [0.989, 4.17, 19.526], [-1.163, 9.258, 20.33], [-1.152, 4.92, 20.343], [1.874, 6.356, 20.331], [-4.204, 7.808, 20.328], [-0.235, 7.084, 21.131], [-0.256, 2.734, 21.122], [-3.284, 9.986, 21.141], [-3.297, 5.636, 21.118], [-2.365, 3.466, 21.935], [0.671, 4.916, 21.945], [-5.422, 6.361, 21.923], [-2.377, 7.81, 21.911], [-1.458, 10.012, 22.725], [-1.474, 5.638, 22.732], [1.593, 7.123, 22.753], [-4.535, 8.54, 22.726], [-0.576, 7.837, 23.496], [-0.563, 3.477, 23.568], [2.464, 4.958, 23.543], [-3.62, 6.372, 23.498]]}, "structure_relaxed_in_r2scan": {"lattice_angstrom": [[3.038, 5.808, 0.0], [-6.077, 5.808, 0.0], [-1.868, 3.517, 42.256]], "species": ["V", "V", "V", "V", "Ni", "Ni", "Ni", "Ni", "Ni", "Ni", "Ni", "Ni", "Ni", "Ni", "Ga", "Ga", "V", "Ga", "V", "Ni", "V", "V", "V", "O", "O", "O", "O", "O", "O", "O", "O", "O", "O", "O", "O", "Ga", "Ga", "Ga", "Ga", "Ga", "Ga", "O", "O", "O", "O", "O", "O", "Ga", "Ga", "Ga", "Ga", "Ga", "Ga", "O", "O", "O", "O", "O", "O", "O", "O", "O", "O", "O", "O", "Ga", "Ga", "Ga", "Ga", "Ga", "Ga", "O", "O", "O", "O", "O", "O", "Ga", "Ga", "Ga", "Ga", "Ga", "Ga", "O", "O", "O", "O", "O", "O", "O", "O", "O", "O", "O", "O", "Ga", "Ga", "Ga", "Ga", "Ga", "Ga", "O", "O", "O", "O", "O", "O", "Ga", "Ga", "Ga", "Ga", "Ga", "Ga", "O", "O", "O", "O", "O", "O", "O", "O", "O", "O", "O", "O", "Ga", "Ga", "Ga", "Ga", "Ga", "Ga", "O", "O", "O", "O", "O", "O", "Ga", "Ga", "Ga", "Ga", "Ga", "Ga", "O", "O", "O", "O", "O", "O", "O", "Ga", "O", "O", "O", "O", "V", "Ga", "V", "O", "V", "V", "V", "Ga", "Ni", "Ni", "Ni", "Ni", "Ni", "Ni", "Ni", "Ni", "Ni", "Ni", "Ni", "Ni", "V", "V", "V", "V", "Ni", "Ni", "Ni", "Ni", "Ni", "Ni", "Ni", "Ni", "Ni", "Ni", "Ni", "Ni", "V", "V", "V", "V", "Ni", "Ni", "Ni", "Ni", "Ni", "Ni", "Ni", "Ni", "Ni", "Ni", "Ni", "Ni"], "cartesian_positions_angstrom": [[-0.883, 5.048, -17.944], [-3.897, 7.95, -17.851], [2.256, 6.419, -17.858], [-0.778, 9.329, -17.799], [-0.022, 2.802, -17.192], [0.097, 7.111, -17.193], [-2.971, 5.745, -17.145], [-2.972, 9.995, -17.155], [0.854, 4.824, -16.351], [-1.983, 7.839, -16.245], [-4.822, 7.004, -15.915], [-1.643, 4.103, -15.82], [-1.286, 1.622, -15.564], [-4.335, 4.547, -15.541], [2.656, 5.437, -15.002], [-0.236, 8.504, -14.724], [-0.292, 5.94, -14.788], [-2.911, 6.263, -14.66], [0.287, 3.089, -14.649], [-3.408, 8.86, -14.655], [1.402, 7.062, -13.026], [-1.485, 4.558, -13.03], [-1.888, 10.478, -12.989], [-0.285, 2.937, -12.904], [2.889, 5.889, -12.936], [-3.141, 5.462, -12.888], [-0.024, 5.824, -12.92], [-2.823, 8.991, -12.85], [-2.806, 2.919, -12.795], [-1.526, 10.096, -10.98], [-1.524, 1.574, -10.966], [-1.466, 4.267, -10.957], [-4.581, 7.433, -10.943], [1.518, 4.175, -10.865], [-1.544, 7.479, -10.872], [-3.091, 8.663, -10.867], [-0.05, 8.702, -10.83], [0.055, 2.918, -10.817], [-1.512, 5.875, -9.991], [1.526, 5.77, -9.985], [-4.552, 5.874, -9.988], [-3.034, 5.832, -8.961], [0.007, 0.049, -8.956], [0.006, 5.869, -8.954], [-3.034, 2.939, -8.896], [-3.041, 8.715, -8.879], [-0.022, 2.894, -8.87], [-1.525, 8.74, -7.86], [1.515, 2.932, -7.858], [-1.53, 2.934, -7.836], [-3.04, 5.742, -7.03], [-3.038, 11.545, -7.03], [-0.002, 5.744, -7.028], [1.514, 4.534, -6.952], [-4.555, 4.53, -6.946], [-1.521, 4.536, -6.938], [-1.516, 7.152, -6.866], [-4.558, 7.148, -6.865], [1.512, 7.15, -6.858], [-3.039, 5.971, -5.027], [-0.001, 0.16, -5.029], [-0.001, 5.97, -5.025], [-3.038, 8.578, -4.931], [0.0, 2.77, -4.931], [0.0, 8.578, -4.931], [-1.519, 7.369, -4.864], [-4.557, 7.369, -4.864], [-1.519, 1.561, -4.864], [-3.038, 4.38, -4.054], [-3.038, 10.188, -4.054], [0.0, 4.38, -4.054], [-1.519, 4.423, -3.02], [-4.557, 4.423, -3.02], [1.519, 4.423, -3.02], [-1.519, 7.234, -2.931], [-4.557, 7.234, -2.931], [1.519, 7.234, -2.931], [0.0, 7.276, -1.897], [-3.038, 7.276, -1.897], [0.0, 1.469, -1.897], [-1.519, 4.288, -1.087], [-1.519, 10.096, -1.087], [1.519, 4.288, -1.087], [0.0, 3.079, -1.02], [-3.038, 3.079, -1.02], [-3.038, 8.886, -1.02], [0.0, 5.69, -0.913], [-3.038, 5.69, -0.913], [-3.038, 11.498, -0.913], [-1.519, 4.504, 0.913], [-4.557, 4.504, 0.913], [1.519, 4.504, 0.913], [-1.519, 7.116, 1.02], [-4.557, 7.116, 1.02], [1.519, 7.116, 1.02], [0.0, 5.907, 1.087], [-3.038, 5.907, 1.087], [0.0, 0.099, 1.087], [-1.519, 2.918, 1.897], [-1.519, 8.726, 1.897], [1.519, 2.918, 1.897], [0.0, 2.961, 2.931], [-3.038, 2.961, 2.931], [-3.038, 8.769, 2.931], [0.0, 5.772, 3.02], [-3.038, 5.772, 3.02], [-3.038, 11.58, 3.02], [1.519, 5.814, 4.054], [-1.519, 5.814, 4.054], [-4.557, 5.814, 4.054], [0.0, 2.826, 4.864], [0.0, 8.634, 4.864], [-3.038, 8.634, 4.864], [-4.557, 7.424, 4.931], [-1.519, 1.616, 4.931], [-1.519, 7.424, 4.931], [1.523, 4.23, 5.042], [-1.52, 4.233, 5.049], [-1.514, 10.036, 5.045], [-0.002, 3.056, 6.863], [-3.033, 8.853, 6.875], [-3.028, 3.044, 6.884], [-3.039, 5.673, 6.97], [-3.029, 11.463, 6.972], [0.008, 5.672, 6.991], [1.52, 4.456, 7.021], [-4.544, 4.446, 7.03], [-1.521, 4.469, 7.039], [-0.006, 1.467, 7.823], [-3.03, 7.272, 7.868], [0.029, 7.275, 7.897], [-4.578, 7.339, 8.888], [-1.514, 7.28, 8.905], [-1.472, 1.477, 8.924], [-1.504, 10.158, 8.962], [1.518, 4.318, 8.955], [-1.534, 4.324, 8.978], [-3.031, 10.279, 9.943], [-0.005, 4.345, 9.977], [-3.045, 4.282, 10.042], [-4.588, 7.347, 10.789], [-1.389, 7.099, 10.833], [1.491, 7.207, 10.922], [-3.086, 5.972, 10.873], [0.083, 5.908, 10.892], [-3.08, 8.681, 10.909], [0.009, 8.486, 10.927], [0.051, 0.179, 11.013], [-0.06, 2.866, 11.121], [-4.462, 7.374, 12.777], [-2.632, 8.79, 12.736], [-1.76, 7.18, 12.759], [-4.49, 4.396, 12.883], [-1.672, 4.689, 12.888], [-1.266, 1.324, 12.92], [-3.225, 5.84, 12.994], [-0.568, 3.253, 13.106], [-5.662, 5.919, 13.422], [-3.931, 9.88, 13.544], [-1.504, 5.719, 14.539], [-4.55, 8.368, 14.597], [1.489, 7.09, 14.762], [-1.292, 9.85, 14.95], [2.433, 4.817, 15.433], [-3.622, 6.246, 15.432], [-0.498, 3.311, 15.46], [-0.521, 7.709, 15.572], [-2.747, 8.38, 16.198], [0.313, 5.548, 16.27], [0.311, 1.118, 16.228], [-2.524, 4.16, 16.355], [1.249, 3.379, 17.092], [-1.805, 6.325, 17.112], [-4.838, 4.857, 17.164], [-1.76, 1.962, 17.151], [2.138, 5.547, 17.856], [-0.856, 8.5, 17.911], [-3.916, 7.033, 17.897], [-0.85, 4.124, 17.942], [-2.99, 4.863, 18.726], [0.049, 6.306, 18.711], [0.048, 1.926, 18.711], [-2.996, 9.188, 18.695], [-5.145, 5.572, 19.532], [-2.093, 7.045, 19.516], [-2.088, 2.694, 19.538], [0.958, 4.133, 19.534], [-1.194, 9.232, 20.327], [-1.185, 4.886, 20.342], [1.837, 6.33, 20.334], [-4.235, 7.77, 20.328], [-0.271, 7.045, 21.134], [-0.277, 2.696, 21.136], [-3.32, 9.95, 21.141], [-3.318, 5.602, 21.124], [-2.39, 3.419, 21.938], [0.636, 4.874, 21.951], [-5.444, 6.313, 21.925], [-2.403, 7.771, 21.917], [-1.488, 9.972, 22.714], [-1.5, 5.603, 22.724], [1.561, 7.087, 22.747], [-4.552, 8.503, 22.714], [-0.606, 7.796, 23.519], [-0.581, 3.435, 23.586], [2.434, 4.914, 23.543], [-3.645, 6.338, 23.513]]}}], "notes_on_the_results": {"notes": ["in cell 1 one or more of the contact's atoms have at least four O neighbours, as in their oxide, which the mixed layer's thickness can miss; the barrier is that of this reacted interface", "at electron barriers under 0.31 eV the Fermi level is inside r²SCAN's own conduction band, whose electrons may hold the barrier up", "in its cell the two crystals have mixed, so the interface isn't abrupt: the barrier there is that of the mixed layer found, and not of the contact's own crystal and face, and the interface energy includes the heat of that reaction, as far as this thin cell and short search let it go", "the search could add or remove atoms at the chemical potentials given, as if from a reservoir, and the interface energy includes what that gained; had the two crystals been their only source, with pure elements left over, the same cells would give 1.96 J/m², or less if those elements reacted in turn", "the valence edge is the highest level on the k-mesh, without spin–orbit coupling, so the gap and the hole barrier may be a little over this method's converged values"]}, "run_times": ["structure search with the learned potential PET-MAD, 3 runs (206 to 247 atoms): 886 to 2,019 s each on 16 vCPUs (AMD EPYC).", "r²SCAN relaxation (207 atoms): 520 s on 16 vCPUs (Intel Xeon).", "r²SCAN single point (207 atoms): 3,482 s on 16 vCPUs (Intel Xeon)."]}